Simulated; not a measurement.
{"formula": "SrCa3Se4", "space_group": "Cmmm", "property": "large polarons", "method": {"name": "r²SCAN+rVV10, by Fröhlich's model and Feynman's solution of it, from the band masses, the Born charges and the vibrations at Γ, with the response to a field in r²SCAN", "program": "dft", "known_error": "In our tests on six simple semiconductors and halides, the electrons' coupling lay within 20% of the value that follows from measurements in five (listed by Devreese, arXiv:cond-mat/0004497) and was half of it in CuCl (whose measured phonon we took from memory), and holes, edges of d or f bands and compounds of Pb, Bi or Po weren't tested."}, "notes": ["Spin–orbit coupling is left out. Where an edge is made of the levels of Se, other than s levels, it can change that carrier's mass severalfold, and the other values change with the mass.", "Masses are in electron masses, at the polar phonons' energy from each band edge, and α is the Fröhlich coupling. The model leaves out short-range forces, which can trap a carrier whatever its α.", "Here k is in the reciprocal vectors of the cell that is given.", "The remaining notes are on the crystal's structure and ground state.", "The gap in r²SCAN+rVV10 is typically 20 to 30% too narrow, by our tests."], "structure": {"cell": {"a": 8.481, "b": 11.99, "c": 4.239}, "sites": [["Sr", "2a", 0, 0, 0], ["Ca", "2b", 0.5, 0, 0], ["Ca", "4f", 0.25, 0.25, 0.5], ["Se", "4h", 0.2589, 0, 0.5], ["Se", "4i", 0, 0.2544, 0]], "relaxed_in": "r²SCAN+rVV10", "starting_structure": "a calculated one from the Alexandria database"}, "values": {"electron_frohlich_coupling": null, "electron_polaron_binding_meV": null, "electron_polaron_mass_m_e": null, "hole_frohlich_coupling": 1.79, "hole_polaron_binding_meV": 56, "hole_polaron_mass_m_e": 0.99, "mean_longitudinal_polar_phonon_meV": 31}, "ground_state": {"method": "r²SCAN+rVV10", "program": "dft", "energy_above_hull_meV_per_atom": 12, "magnetic_order": "none"}, "notes_on_the_results": {"notes": ["ε∞ is 5.01 and ε₀ is 10.8, and 1/ε∞ − 1/ε₀, as a mean over directions, is 0.107. The longitudinal polar modes that screen most lie at about 31 meV.", "Electrons, at the zone-boundary point k = (0, 1, 0.5): the conductivity mass is 0.40, and α uses ⟨√m⟩² = 0.43, over 2 bands. Summed over the polar modes, α is 1.48, and with a mean phonon of 31 meV the length √(ħ/2mω) is 16.9 Å. The polaron is bound by 46.7 meV, and its mass is 0.53. By direction and band, the masses run from about 0.29 to 0.88 or more, so one mass stands for them only roughly. None of these numbers for the electrons counts as a value, since in r²SCAN+rVV10 another valley at Γ, or a flat stretch of the band, lies within 0.05 eV of their edge, and the model leaves that out.", "Holes, at Γ: the conductivity mass is 0.71, and α uses ⟨√m⟩² = 0.63, over 3 bands. Summed over the polar modes, α is 1.79, and with a mean phonon of 31 meV the length √(ħ/2mω) is 14.0 Å. The polaron is bound by 56.5 meV, and its mass is 0.99. The bands' mixing, which is left out, would make the polaron heavier. By direction and band, the masses run from about 0.22 to 1.0 or more, so one mass stands for them only roughly."]}, "run_times": {"this_property": ["r²SCAN+rVV10 finite-difference Γ-point phonons with their ground state (8 atoms, 80 k-points): 50 s on 16 vCPUs (Intel Xeon).", "r²SCAN DFPT permittivity and Born charges with their ground state (8 atoms, 80 k-points, further k-points of its own for the field's response): 15 s on 16 vCPUs (AMD EPYC).", "r²SCAN+rVV10 single point with band energies, 4 runs (8 atoms, 54 k-points): from 10 s (bands at 4 k-points) to 17 s (bands at 56 k-points) on 4 vCPUs (Intel Xeon), summing to 56 s.", "Together these used 21 vCPU-minutes."]}}